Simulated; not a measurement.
{"formula": "MgPd7Sb2As2", "space_group": "I4/mmm", "property": "relaxed structure and formation energy", "method": {"name": "r²SCAN", "program": "dft", "known_error": "On compounds other than oxides and halides in our tests, it missed measured formation enthalpies by 0.06 eV per atom and volumes by 1.6% on average. Its competing phases and elements may have used any of our builds. Put on one zero, their energies agreed within 0.13 meV per atom in nine of ten, but about one magnetic run in fifty ended in another state."}, "notes": ["A learned potential took the relaxation's first steps, and DFT finished it. No distortion of lower symmetry was looked for, except any that an order of spins or orbitals brings, so the crystal may be unstable against one.", "The values with spin–orbit coupling rest on a further run, with no atom moved. All the others leave it out.", "The hull is built from a list of measured and predicted phases of these elements, in the same method. Most of those were relaxed by a learned potential and then loosely by DFT, which in a few left the potential's cell as it was.", "In our tests the cohesive energies of 22 transition metals missed by 0.4 eV per atom on average, and a compound carries its elements' errors in proportion.", "The states at the Fermi level are averaged over about 0.1 eV.", "A label such as Pd1 counts that element's sites, in the structure's order.", "Our list of phases has no other structure of this formula, so none was compared."], "structure": {"cell": {"a": 3.893, "c": 30.176}, "sites": [["Mg", "2a", 0, 0, 0], ["Pd", "2b", 0, 0, 0.5], ["Pd", "4e", 0, 0, 0.302], ["Pd", "8g", 0, 0.5, 0.0677], ["Sb", "4e", 0, 0, 0.2133], ["As", "4e", 0, 0, 0.384]], "relaxed_in": "r²SCAN", "before_relaxation": {"source": "a calculated one from the Alexandria database", "space_group": "I4/mmm", "cell": {"a": 3.927, "c": 30.425}, "sites": [["Mg", "2a", 0, 0, 0], ["Pd", "2b", 0, 0, 0.5], ["Pd", "4e", 0, 0, 0.3019], ["Pd", "8g", 0, 0.5, 0.068], ["Sb", "4e", 0, 0, 0.213], ["As", "4e", 0, 0, 0.3836]]}}, "values": {"formation_energy_eV_per_atom": -0.401, "energy_above_hull_meV_per_atom": 85, "cohesive_energy_eV_per_atom": 3.84, "band_gap_eV": 0.0, "states_at_fermi_level_per_eV_per_atom": 0.43, "unenhanced_sommerfeld_coefficient_mJ_per_K2_per_mol_of_atoms": 1.01, "density_g_per_cm3": 8.44, "volume_Å3_per_atom": 19.05, "magnetic_order": "none", "formation_energy_with_spin_orbit_eV_per_atom": -0.397, "band_gap_with_spin_orbit_eV": 0.0, "states_at_fermi_level_with_spin_orbit_per_eV_per_atom": 0.44, "dimensions_of_bonding": 3, "is_polar": false, "nearest_neighbours_Å": {"Pd–As": 2.43, "Pd–Sb": 2.68, "Mg–Pd": 2.75}, "neighbours": {"Mg": "12 Pd (4 at 2.75 and 8 at 2.82 Å) [cuboctahedron]", "Pd1": "4 Mg at 2.75 Å and 8 Pd at 2.82 Å [cuboctahedron]", "Pd2": "1 As at 2.47 Å and 5 Sb (1 at 2.68 and 4 at 2.79 Å)", "Pd3": "2 As at 2.43 Å (106° apart), 6 Pd (4 at 2.75 and 2 at 2.82 Å) and 2 Mg at 2.82 Å", "Sb": "5 Pd (1 at 2.68 and 4 at 2.79 Å) [square pyramid]", "As": "5 Pd (4 at 2.43 and 1 at 2.47 Å)"}, "shortest_distances_of_other_pairs_Å": {"Sb–Sb": 3.53, "Mg–Mg": 3.89}, "lowest_mixture_of_other_formulas": [{"formula": "Mg2Pd5Sb", "space_group": "Pbam", "share_of_atoms": 0.333, "formation_energy_eV_per_atom": -0.639, "structure_is_from": "Alexandria"}, {"formula": "PdAs2", "space_group": "Pa-3", "share_of_atoms": 0.25, "formation_energy_eV_per_atom": -0.345, "structure_is_from": "the Materials Project"}, {"formula": "Pd8Sb3", "space_group": "R-3c", "share_of_atoms": 0.229, "formation_energy_eV_per_atom": -0.45, "structure_is_from": "the Materials Project"}, {"formula": "Pd2Sb", "space_group": "Cmc2_1", "share_of_atoms": 0.188, "formation_energy_eV_per_atom": -0.446, "structure_is_from": "the Materials Project"}], "energy_above_that_mixture_meV_per_atom": 85}, "notes_on_the_results": {"notes": ["The formation energy is relative to hcp Mg, fcc Pd (ferromagnetic in r²SCAN, unlike the real metal; the moments lower that metal by about 10 meV per Pd atom), rhombohedral Sb and black As (not its usual form).", "No lower state came from starting with parallel spins."]}, "run_times": {"relaxation_and_ground_state": ["The learned potential PET-MAD, first guess at the structure, which DFT may not use (12 atoms): 12 s on 4 vCPUs (AMD EPYC).", "r²SCAN single point, 5 runs (12 atoms): from 9 s (49 k-points, spin-polarised) to 19 s (400 k-points) on 4 vCPUs (Intel Xeon), summing to 72 s.", "r²SCAN relaxation (12 atoms, 200 k-points, 5 steps): 17 s on 16 vCPUs (Intel Xeon).", "r²SCAN single point with band energies (12 atoms, 200 k-points, bands at 119 k-points): 9 s on 16 vCPUs (AMD EPYC).", "r²SCAN single point with density of states (12 atoms, 81 k-points, 648-point k-mesh for the density of states): 15 s on 4 vCPUs (Intel Xeon).", "r²SCAN+SOC single point with density of states (12 atoms, 81 k-points, 648-point k-mesh for the density of states): 32 s on 16 vCPUs (Intel Xeon).", "Together these used 22 vCPU-minutes."]}}